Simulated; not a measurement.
{"formula": "NbO2F", "space_group": "P2_12_12_1", "property": "effective masses", "method": {"name": "r²SCAN without spin–orbit coupling or phonons, as the bare bands' conductivity masses, averaged over each edge's carriers at 300 K", "program": "The DFT code and BoltzTraP2 26.3.1", "known_error": "We have no test on bands as narrow as its holes', whose masses depend strongly on the functional, and whose real carriers often hop as small polarons, while in our tests the electrons' masses of 12 semiconductors were 8% off HSE06's."}, "notes": ["A carrier's mass is the harmonic mean over directions.", "The distance to the next band is the least at one k-point, among the states within 0.1 eV of the edge.", "Coordinates of k are in the reciprocal axes of the conventional cell.", "The remaining notes are on the crystal's structure and ground state.", "In a wide-gap oxide of Ti, V, Nb, Ta, Mo or W, the gap in r²SCAN is typically 0 to 15% below the measured edge of absorption, by our tests."], "caution": "The crystal's structure or ground state is in some doubt; see the notes after the results.", "values": {"electron_mass_mₑ": 1.6, "electron_masses_by_direction_mₑ": {"along c": 1.5, "along a": 1.5, "along b": 1.6}, "electron_density_of_states_mass_mₑ": 2.7, "effective_density_of_conduction_states_at_300_K_per_cm3": 1.1e+20, "conduction_bottom_at": "near k = (0.45, 0, 0)", "distance_to_the_next_conduction_band_eV": 0.0, "hole_mass_mₑ": 6.2, "hole_masses_by_direction_mₑ": {"along a": 4.0, "along c": 5.9, "along b": 16}, "hole_density_of_states_mass_mₑ": 9.9, "effective_density_of_valence_states_at_300_K_per_cm3": 7.8e+20, "valence_top_at": "near k = (0, 0.3, 0)", "distance_to_the_next_valence_band_eV": 0.0}, "structure": {"cell": {"a": 4.714, "b": 4.986, "c": 8.808}, "sites": [["Nb", "4a", 0.2104, 0.2657, 0.1528], ["O", "4a", 0.0021, 0.6192, 0.5022], ["O", "4a", -0.0058, 0.5667, 0.1851], ["F", "4a", 0.0021, 0.0509, 0.6903]], "relaxed_in": "r²SCAN", "starting_structure": "a calculated one from the Materials Project"}, "ground_state": {"method": "r²SCAN", "program": "dft", "energy_above_hull_meV_per_atom": 47, "magnetic_order": "none"}, "notes_on_the_results": {"notes": ["The remaining notes are on the crystal's structure and ground state.", "The crystal's relaxation moved far from the starting structure.", "The crystal lies 47 meV per atom above another structure of this formula, one from our own calculations in space group P3_121."]}, "run_times": {"this_property": ["r²SCAN single point with band energies, 2 runs (16 atoms, 48 k-points): 10 s (bands at 2 k-points) and 31 s (bands at 60 k-points) on 4 vCPUs (Intel Xeon).", "r²SCAN single point with band energies, 5 runs (16 atoms, 48 k-points): from 6 s (bands at 81 k-points) to 35 s (bands at 320 k-points) on 16 vCPUs, summing to 99 s.", "BoltzTraP2, band interpolation and Boltzmann transport (16 atoms, 9 bands, 626 irreducible k-points): 21 s on 4 vCPUs (AMD EPYC).", "Together these used 31 vCPU-minutes."]}}